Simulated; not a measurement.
{"formula": "HfNiRhAu", "space_group": "Pmmm", "property": "relaxed structure and formation energy", "method": {"name": "r²SCAN", "program": "our DFT code", "known_error": "On alloys and other crystals with few anions or none in our tests, it missed measured formation enthalpies by 0.05 eV per atom and volumes by 1.5% on average. Its competing phases and elements may have used any of our builds. Put on one zero, their energies agreed within 0.13 meV per atom in nine of ten, but about one magnetic run in fifty ended in another state."}, "notes": ["A learned potential took the relaxation's first steps, and DFT finished it. No distortion of lower symmetry was looked for, except any that an order of spins or orbitals brings, so the crystal may be unstable against one.", "The values with spin–orbit coupling rest on a further run, with no atom moved. All the others leave it out. In our tests on six compounds, our DFT code and VASP differed by 0.01 eV per atom on average in the coupling's effect on the formation energy.", "The hull is built from a list of measured and predicted phases of these elements, in the same method. Most of those were relaxed by a learned potential and then loosely by DFT, which in a few left the potential's cell as it was.", "In our tests the cohesive energies of 22 transition metals missed by 0.4 eV per atom on average, and a compound carries its elements' errors in proportion.", "The states at the Fermi level are averaged over about 0.1 eV.", "The formation energy is relative to hcp Hf, ferromagnetic fcc Ni, fcc Rh and fcc Au.", "Our list of phases has no other structure of this formula, so none was compared."], "structure": {"cell": {"a": 3.726, "b": 3.911, "c": 4.14}, "sites": [["Hf", "1a", 0, 0, 0], ["Ni", "1d", 0.5, 0, 0.5], ["Rh", "1f", 0.5, 0.5, 0], ["Au", "1g", 0, 0.5, 0.5]], "relaxed_in": "r²SCAN", "before_relaxation": {"source": "a calculated one from the Alexandria database", "space_group": "Pmmm", "cell": {"a": 3.758, "b": 3.941, "c": 4.188}, "sites": [["Hf", "1a", 0, 0, 0], ["Ni", "1d", 0.5, 0, 0.5], ["Rh", "1f", 0.5, 0.5, 0], ["Au", "1g", 0, 0.5, 0.5]]}}, "values": {"formation_energy_eV_per_atom": -0.642, "energy_above_hull_meV_per_atom": 0, "cohesive_energy_eV_per_atom": 5.61, "band_gap_eV": 0.0, "states_at_fermi_level_per_eV_per_atom": 0.14, "unenhanced_sommerfeld_coefficient_mJ_per_K2_per_mol_of_atoms": 0.33, "density_g_per_cm3": 14.78, "volume_Å3_per_atom": 15.08, "magnetic_order": "none", "formation_energy_with_spin_orbit_eV_per_atom": -0.666, "band_gap_with_spin_orbit_eV": 0.0, "states_at_fermi_level_with_spin_orbit_per_eV_per_atom": 0.12, "dimensions_of_bonding": 3, "is_polar": false, "nearest_neighbours_Å": {"Hf–Rh": 2.7, "Ni–Au": 2.7}, "neighbours": {"Hf": "4 Rh at 2.70 Å, 4 Ni at 2.78 Å and 4 Au at 2.85 Å [cuboctahedron]", "Ni": "4 Au at 2.70 Å, 4 Hf at 2.78 Å and 4 Rh at 2.85 Å [cuboctahedron]", "Rh": "4 Hf at 2.70 Å, 4 Au at 2.78 Å and 4 Ni at 2.85 Å [cuboctahedron]", "Au": "4 Ni at 2.70 Å, 4 Rh at 2.78 Å and 4 Hf at 2.85 Å [cuboctahedron]"}, "shortest_distances_of_other_pairs_Å": {"Hf–Hf": 3.73, "Ni–Ni": 3.73, "Rh–Rh": 3.73, "Au–Au": 3.73}, "lowest_mixture_of_other_formulas": [{"formula": "HfNi4Au", "space_group": "F-43m", "share_of_atoms": 0.375, "formation_energy_eV_per_atom": -0.427, "structure_is_from": "OQMD"}, {"formula": "HfRh2Au", "space_group": "P4/mmm", "share_of_atoms": 0.3, "formation_energy_eV_per_atom": -0.753, "structure_is_from": "Alexandria"}, {"formula": "Hf2RhAu3", "space_group": "P4mm", "share_of_atoms": 0.225, "formation_energy_eV_per_atom": -0.715, "structure_is_from": "OQMD"}, {"formula": "Hf3Rh5", "space_group": "Pbam", "share_of_atoms": 0.1, "formation_energy_eV_per_atom": -0.945, "structure_is_from": "the Materials Project"}], "energy_above_that_mixture_meV_per_atom": 0}, "notes_on_the_results": {"notes": ["The relaxed crystal is itself among the listed phases, one from Alexandria.", "No lower state came from starting with parallel spins.", "Its electrons could fill whole bands, but these overlap the next by at least 1.35 eV."]}, "run_times": {"relaxation_and_ground_state": ["The learned potential PET-OMat, first guess at the structure, which DFT may not use (4 atoms): 12 s on 4 vCPUs (AMD EPYC).", "Our DFT code, r²SCAN single point, 4 runs (4 atoms): from 7 s (504 k-points, light settings) to 11 s (504 k-points, spin-polarised, light settings) on 4 vCPUs (AMD EPYC), summing to 37 s.", "Our DFT code, r²SCAN relaxation (4 atoms, 588 k-points, 4 steps): 14 s on 4 vCPUs (AMD EPYC).", "Our DFT code, r²SCAN relaxation (4 atoms, 3,432 k-points, 5 steps): 22 s on 16 vCPUs (AMD EPYC).", "Our DFT code, r²SCAN single point with band energies (4 atoms, 720 k-points, bands at 576 k-points): 17 s on 4 vCPUs (AMD EPYC).", "Our DFT code, r²SCAN single point with density of states (4 atoms, 2,662 k-points): 25 s on 4 vCPUs (AMD EPYC).", "Our DFT code, r²SCAN+SOC single point with density of states (4 atoms, 2,662 k-points): 31 s on 16 vCPUs (AMD EPYC).", "Together these used 21 vCPU-minutes."]}}